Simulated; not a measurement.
{"formula": "MgGa2S4", "space_group": "C2/c", "property": "the electronic and static permittivities, Born charges and optical vibrations at Γ", "method": {"name": "the dielectric response, starting from the crystal as relaxed in r²SCAN0", "program": "our DFT code", "run_in": "r²SCAN0", "by_quantity": ["birefringence: r²SCAN0, of the electrons alone, at long wavelengths; in size", "refractive index: r²SCAN0, of the electrons alone, at long wavelengths"], "in_general": "Perturbation theory gives the electronic permittivity and, except in most magnets, the Born charges. Where it can't take the ground state's functional, another stands in. Harmonic vibrations give the ions' part. Against measurements, r²SCAN's electronic permittivity was typically 5% off (HSE06's 2%), at worst 31% high or 66% low, and the top frequency 3%. Across 120 crystals, r²SCAN's static permittivity was typically 4% off below 20, and 21% above. Our DFT code gives the electrons' response and force constants. A repeat uses VASP. Our own scripts take slopes where runs give only forces or Berry phases, impose symmetry and sum rules, find the modes, and apply Gonze and Lee's formulas.", "caveats": ["Our DFT code calculated the response to a field and the vibrations at Γ by perturbation theory in r²SCAN0, for the relaxed crystal. The force constants come from a coarser k-mesh than usual, and are corrected by the change that r²SCAN shows between the two. The field's k-mesh was a little too coarse. So the response is corrected by two thirds of the change that r²SCAN shows from that mesh to a converged one, since HSE06's electronic permittivity changed by about that share in our tests.", "Those differ slightly, which adds to the error of any difference between the runs, and can by itself fail a check."]}, "values": {"electronic_permittivity": 4.78, "static_permittivity": 8.8, "refractive_index": 2.186, "birefringence": 0.072, "lowest_optical_vibration_at_Γ_in_cm⁻¹": 59, "highest_vibration_at_Γ_without_the_longitudinal_shift_in_cm⁻¹": 465, "highest_vibration_at_Γ_with_the_longitudinal_shift_in_cm⁻¹": 465}, "structure": {"cell": {"a": 12.806, "b": 22.555, "c": 6.387, "beta": 108.49}, "sites": [["Mg", "4e", 0, 0.044, 0.25], ["Mg", "4e", 0, 0.2186, 0.25], ["Mg", "4e", 0, 0.8703, 0.25], ["Ga", "8f", 0.1858, 0.2994, 0.8548], ["Ga", "8f", 0.2102, 0.3748, 0.3836], ["Ga", "8f", 0.2143, 0.4597, 0.8845], ["S", "8f", 0.1067, 0.044, 0.9808], ["S", "8f", 0.1083, 0.1324, 0.481], ["S", "8f", 0.1172, 0.3025, 0.4898], ["S", "8f", 0.1285, 0.2169, 0.996], ["S", "8f", 0.1304, 0.382, 0.0033], ["S", "8f", 0.1386, 0.4593, 0.5026]], "relaxed_in": "r²SCAN0", "starting_structure": "a calculated one from the Materials Project"}, "notes_on_the_results": {"notes": ["Our DFT code calculated the response to a field and the vibrations at Γ by perturbation theory in r²SCAN0, for the relaxed crystal. The force constants come from a coarser k-mesh than usual, and are corrected by the change that r²SCAN shows between the two. The field's k-mesh was a little too coarse. So the response is corrected by two thirds of the change that r²SCAN shows from that mesh to a converged one, since HSE06's electronic permittivity changed by about that share in our tests. Uncorrected, its mean is 4.73.", "Electronic permittivity ε∞, with the ions held: 4.81 along b, and from 4.61 to 4.92 in the plane of a and c, with a mean of 4.78. Well below the gap and above the vibrations, the mean gives a refractive index of 2.186, and the birefringence is 0.072.", "Born charges in e, as means over directions, with their range over an element's sites: Mg +2.22 to +2.56, Ga +2.52 to +2.62, S −1.93 to −1.83.", "Static permittivity, with the ions free and the cell held: 9.04 along b, and from 8.35 to 8.92 in the plane of a and c, with a mean of 8.77. Of the 3.99 that the ions add to the mean, 0.27 comes from the vibration at 322 cm⁻¹ (kinetic energy 71% S and 22% Ga). The lowest vibration that adds 0.1 or more is at 89 cm⁻¹ (68% S and 26% Ga), and adds 0.21. The polar vibrations' mean frequency, weighted by what each adds and taken over inverse squares, is 194 cm⁻¹. That leaves out those under 89 cm⁻¹, which together add only 0.09.", "Optical vibrations at Γ, without the longitudinal shift, run from 59 to 465 cm⁻¹, and number 123. The lowest one's kinetic energy is 70% Ga and 30% S, and the highest one's 77% S and 23% Ga. With the field that a long polar wave brings, the polar vibrations reach 460 cm⁻¹ at most, so the highest frequency is still the 465 of one that isn't polar."]}, "run_times": {"this_calculation": ["Our DFT code, r²SCAN0 DFPT Γ-point phonons with their ground state (42 atoms, 6 k-points): 5.0 h on 32 vCPUs (AMD EPYC).", "Our DFT code, r²SCAN DFPT Γ-point phonons with their ground state, 2 runs (42 atoms): 1.9 min (6 k-points) and 2.6 min (20 k-points) on 16 vCPUs.", "Our DFT code, r²SCAN0 single point (42 atoms, 9 k-points): 39 s on 16 vCPUs (AMD EPYC).", "Our DFT code, r²SCAN0 DFPT permittivity and Born charges with their ground state (42 atoms, 9 k-points): 18 min on 32 vCPUs (AMD EPYC).", "Our DFT code, r²SCAN DFPT permittivity and Born charges with their ground state (42 atoms, 9 k-points): 7.1 min on 16 vCPUs (Intel Xeon).", "Our DFT code, r²SCAN DFPT permittivity and Born charges with their ground state (42 atoms, 20 k-points, further k-points of its own for the field's response): 85 s on 16 vCPUs (AMD EPYC).", "Together these used 173 vCPU-hours."]}}